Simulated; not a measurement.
{"material": "amorphous SiO₂/largely crystalline HfO₂ with an oxide layer of 50% Ce and 50% Sn", "family": "dipole layers between amorphous silica and largely crystalline hafnia", "design": {"dopant": "Sn", "codopant": "Ce", "share": 50}, "added_cations_1e14_per_cm2": {"Ce": 3.63, "Sn": 3.63}, "method": "Learned potentials made this structure. NEP89 quenched the two films, and PET-MAD relaxed them, and then, with every mass set to 25 u, melted the middle of the stack at 5000 K, held it at 3200 K for 4.5 ps, cooled it to 1400 K in 9 ps and then to 100 K, and relaxed it. r²SCAN at 500 eV (PAW, Γ point, dipole correction) then relaxed it for up to 12 steps, towards 0.12 eV/Å. Atoms tagged 0 stayed where the potentials put them, and those tagged 2 moved as one body. The undoped stacks' and crystalline oxides' values were calculated beforehand in the DFT code, with the same PAW files. A threshold shift is the vacuum step of a blank, which is the same stack with a layer of HfO₂, less this stack's.", "check_against_measurements": "This method missed its check: for six elements, differences between mean shifts were 0.32 V off, where 0.25 was allowed and predicting no change gives 0.44. That supports a large change's direction, and not its size. The other quantities are unchecked. No measured shift was compared for Ce. No measured shift was compared for Sn.", "limits": "There is no silicon channel, gate metal or fixed charge, and the layer was put at the interface by hand. The potentials have no explicit long-range electrostatics. PET-MAD's energies favour large dipoles more than r²SCAN's do, so it probably exaggerates differences between layers. The slab's free faces can set its gap. The melt's height is fixed by an assumed volume for each oxide, which the added thickness mostly repeats.", "note": "This is one small glass. Its step scatters from glass to glass by 0.6 to 1.2 V, depending on the layer, so only the mean of many is a prediction. A state's shares are as the DFT code divides it among the atoms, and another division would give other shares.", "zero_of_the_shifts": "The blank only adds HfO₂ to HfO₂, which should shift nothing, yet its vacuum step lies 0.26 ± 0.05 V from that of the stack with no layer, for an unknown cause. So the zero of these shifts is unsure by about that much, and those from the blank were mostly more negative than the measured ones.", "threshold_shift_of_all_cells_V": {"mean": -0.331, "standard_error": 0.055, "cells": 119, "mean_from_the_stack_with_no_layer": -0.073}, "r2SCAN": {"vacuum_step_hafnia_less_silica_eV": -0.819, "slab_gap_eV": 0.92, "highest_filled_state_shares": {"O": 0.95, "Si": 0.0, "Hf": 0.04, "Sn": 0.0, "Ce": 0.0}, "lowest_empty_state_shares": {"O": 0.03, "Si": 0.0, "Hf": 0.0, "Sn": 0.0, "Ce": 0.97}, "threshold_shift_V": -1.184, "largest_force_left_eV_per_angstrom": 0.089, "dopants": {"Ce": {"effective_coordination_number": 3.65, "oxygen_bond_angstrom": 2.171, "share_of_its_oxygens_on_Si": 0.69, "share_of_its_oxygens_on_Hf": 0.31}, "Sn": {"effective_coordination_number": 5.23, "oxygen_bond_angstrom": 2.044, "share_of_its_oxygens_on_Si": 0.7, "share_of_its_oxygens_on_Hf": 0.2}}, "Si_O_Si_bridges": 33, "oxygens_on_one_Si": 31, "O_O_bonds": 0}, "structure_from_the_learned_potentials": {"cell_angstrom": [10.5, 10.5, 30.0], "elements": "O O Si O Si Si Si O O O O Si O O O O O O O Si O Si O Si O Si Si O O Si O Si O O O O O Si O O Si O Si Si O O Si O O O O Si Si O O O Si O Si O O O O O O O O Si O Si Si O Hf O O Hf O Hf O O Hf O Hf O O O O O Hf Hf O O Hf O O O O Hf O O Hf O O O O O O O Hf Hf O O O O Hf O Hf O Hf Hf O O Hf Hf Hf O O Hf O O Hf O Hf O O O O Hf O Hf O O O O O O Sn O O O Sn O O Sn O O Ce O O Ce Ce Ce O Sn O O O O", "tags": "011100011011011010010101011011011011110001000101111110110001100010011101221111111222212112211211212112111122122121222221122211212222211122112121111111111111111111111111", "positions_angstrom": [[1.367, 3.552, 9.194], [0.874, 3.978, 11.74], [6.897, 4.856, 9.688], [0.106, 6.048, 13.316], [2.68, 0.043, 7.399], [1.785, 3.06, 7.697], [7.221, 2.867, 6.082], [2.943, 7.707, 13.305], [9.222, 9.921, 11.129], [1.906, 1.447, 7.63], [3.295, 10.351, 12.459], [9.42, 6.83, 12.507], [5.672, 4.278, 8.786], [6.806, 4.632, 19.569], [2.747, 9.82, 15.121], [3.459, 10.0, 8.745], [4.049, 2.298, 12.63], [0.466, 3.497, 6.772], [2.461, 7.602, 8.724], [8.42, 5.197, 19.705], [6.526, 1.433, 5.681], [4.4, 9.959, 15.388], [8.234, 2.994, 7.435], [7.633, 10.09, 10.792], [9.153, 5.465, 6.705], [6.665, 5.695, 12.399], [8.475, 2.468, 11.138], [6.089, 9.77, 6.915], [7.451, 1.205, 11.075], [2.832, 8.841, 12.152], [8.081, 5.749, 9.023], [10.436, 8.908, 10.942], [9.909, 2.231, 10.419], [5.876, 3.805, 6.295], [10.154, 9.553, 19.346], [9.877, 7.367, 11.046], [6.232, 5.801, 10.843], [0.92, 2.838, 10.588], [10.291, 7.312, 8.018], [7.688, 7.738, 7.493], [4.943, 3.433, 7.606], [4.906, 0.914, 14.921], [8.811, 6.591, 7.826], [9.366, 3.856, 6.552], [3.839, 0.305, 6.251], [3.674, 8.346, 10.87], [5.399, 0.698, 6.647], [1.964, 1.688, 11.063], [2.305, 5.144, 14.972], [6.046, 4.372, 13.063], [10.389, 10.167, 15.176], [1.453, 4.168, 15.982], [5.501, 3.581, 16.718], [5.242, 8.067, 8.705], [7.649, 3.65, 10.439], [9.072, 8.09, 13.437], [3.756, 8.474, 9.276], [8.5, 3.417, 5.163], [6.584, 8.789, 8.082], [6.209, 6.881, 13.386], [10.484, 6.981, 18.891], [1.533, 9.385, 7.102], [3.312, 3.668, 7.396], [7.314, 9.8, 9.131], [6.82, 9.279, 11.925], [0.505, 9.265, 9.495], [5.182, 1.82, 7.838], [8.944, 0.185, 15.842], [1.168, 8.98, 12.023], [2.713, 1.382, 12.498], [1.046, 8.33, 8.281], [9.3, 1.744, 16.214], [8.404, 9.697, 23.303], [4.906, 0.633, 24.83], [4.946, 4.178, 21.181], [3.14, 8.135, 20.738], [10.227, 1.583, 19.067], [8.706, 3.247, 17.402], [8.326, 9.315, 21.056], [4.834, 6.957, 20.825], [1.37, 0.358, 19.533], [10.151, 5.565, 23.021], [1.399, 4.446, 23.307], [3.154, 0.309, 23.018], [3.152, 5.556, 23.012], [8.372, 5.418, 17.911], [10.154, 0.314, 23.01], [1.422, 9.465, 21.155], [10.18, 2.802, 20.751], [6.653, 7.032, 24.403], [1.401, 0.631, 24.831], [8.32, 5.641, 12.421], [4.737, 0.684, 18.73], [1.399, 3.073, 24.781], [1.2, 4.843, 17.405], [4.75, 3.674, 15.258], [4.898, 3.075, 24.785], [5.021, 5.641, 19.318], [3.151, 3.031, 22.825], [2.962, 1.648, 19.126], [6.726, 2.889, 20.721], [8.4, 5.885, 24.837], [7.673, 2.241, 18.724], [1.4, 1.714, 21.058], [1.342, 4.216, 21.01], [2.963, 7.057, 18.812], [10.152, 8.288, 22.824], [6.652, 8.286, 22.82], [6.454, 8.416, 20.574], [10.153, 7.035, 24.409], [4.903, 5.883, 24.826], [9.81, 4.239, 19.273], [10.154, 3.038, 22.823], [8.472, 4.243, 21.208], [3.153, 7.03, 24.4], [3.153, 8.282, 22.816], [10.154, 1.781, 24.405], [6.654, 0.314, 23.013], [6.654, 1.779, 24.408], [3.192, 2.98, 20.652], [8.404, 1.613, 21.025], [8.404, 0.632, 24.831], [1.402, 9.696, 23.302], [3.153, 1.78, 24.409], [10.211, 8.014, 20.641], [3.173, 9.592, 19.249], [8.402, 8.327, 24.776], [1.4, 5.564, 19.277], [4.902, 8.324, 24.774], [8.405, 3.073, 24.778], [4.902, 4.442, 23.306], [6.654, 5.561, 23.015], [8.403, 4.448, 23.308], [1.595, 10.451, 17.434], [6.521, 10.132, 19.286], [5.097, 1.763, 20.452], [1.405, 8.325, 24.775], [4.904, 9.696, 23.302], [6.361, 7.342, 18.822], [8.5, 0.308, 19.389], [1.405, 5.884, 24.832], [3.405, 7.385, 16.056], [6.648, 3.034, 22.828], [5.279, 8.817, 14.69], [4.412, 9.862, 17.035], [4.836, 9.439, 21.224], [10.256, 4.022, 13.325], [8.746, 2.847, 12.734], [1.459, 6.913, 20.947], [8.54, 9.995, 17.28], [1.452, 0.872, 15.597], [5.124, 2.286, 17.608], [0.875, 7.876, 16.552], [2.649, 8.64, 17.473], [7.724, 7.692, 15.736], [8.47, 6.719, 20.356], [8.423, 7.56, 17.572], [7.782, 10.492, 14.703], [10.421, 4.022, 15.269], [1.149, 7.819, 14.622], [4.371, 6.045, 14.955], [5.805, 2.385, 13.77], [7.085, 3.452, 16.272], [7.149, 8.702, 13.925], [1.979, 2.651, 16.22], [5.14, 5.09, 17.264], [1.6, 1.605, 13.673], [3.271, 4.534, 19.339]]}, "structure_after_r2SCAN": {"cell_angstrom": [10.5, 10.5, 30.0], "elements": "O O Si O Si Si Si O O O O Si O O O O O O O Si O Si O Si O Si Si O O Si O Si O O O O O Si O O Si O Si Si O O Si O O O O Si Si O O O Si O Si O O O O O O O O Si O Si Si O Hf O O Hf O Hf O O Hf O Hf O O O O O Hf Hf O O Hf O O O O Hf O O Hf O O O O O O O Hf Hf O O O O Hf O Hf O Hf Hf O O Hf Hf Hf O O Hf O O Hf O Hf O O O O Hf O Hf O O O O O O Sn O O O Sn O O Sn O O Ce O O Ce Ce Ce O Sn O O O O", "tags": "011100011011011010010101011011011011110001000101111110110001100010011101221111111222212112211211212112111122122121222221122211212222211122112121111111111111111111111111", "positions_angstrom": [[1.367, 3.552, 9.194], [0.857, 3.988, 11.696], [6.847, 4.928, 9.682], [-0.04, 6.11, 13.19], [2.68, 0.043, 7.399], [1.785, 3.06, 7.697], [7.221, 2.867, 6.082], [2.791, 7.744, 13.298], [9.188, 10.026, 11.102], [1.906, 1.447, 7.63], [3.139, 10.392, 12.435], [9.24, 6.897, 12.446], [5.672, 4.278, 8.786], [6.51, 4.87, 19.42], [2.498, 9.942, 15.021], [3.459, 10.0, 8.745], [3.866, 2.359, 12.485], [0.466, 3.497, 6.772], [2.461, 7.602, 8.724], [8.122, 5.424, 19.53], [6.526, 1.433, 5.681], [4.156, 10.127, 15.257], [8.234, 2.994, 7.435], [7.596, 10.16, 10.757], [9.153, 5.465, 6.705], [6.461, 5.823, 12.306], [8.394, 2.541, 11.112], [6.089, 9.77, 6.915], [7.383, 1.27, 11.022], [2.739, 8.863, 12.13], [8.081, 5.749, 9.023], [10.344, 8.95, 10.907], [9.793, 2.34, 10.323], [5.876, 3.805, 6.295], [9.861, 9.817, 19.201], [9.688, 7.451, 10.983], [6.117, 5.945, 10.728], [0.825, 2.849, 10.542], [10.291, 7.312, 8.018], [7.688, 7.738, 7.493], [4.943, 3.433, 7.606], [4.597, 1.111, 14.828], [8.811, 6.591, 7.826], [9.366, 3.856, 6.552], [3.839, 0.305, 6.251], [3.625, 8.379, 10.875], [5.399, 0.698, 6.647], [1.778, 1.617, 10.984], [2.116, 5.266, 14.9], [5.822, 4.483, 12.903], [10.139, 10.276, 15.041], [1.251, 4.312, 15.914], [5.315, 3.765, 16.592], [5.242, 8.067, 8.705], [7.533, 3.739, 10.504], [8.95, 8.154, 13.407], [3.756, 8.474, 9.276], [8.5, 3.417, 5.163], [6.584, 8.789, 8.082], [5.968, 7.008, 13.273], [10.199, 7.228, 18.738], [1.533, 9.385, 7.102], [3.312, 3.668, 7.396], [7.314, 9.8, 9.131], [6.754, 9.34, 11.854], [0.505, 9.265, 9.495], [5.182, 1.82, 7.838], [8.703, 0.35, 15.694], [1.06, 8.968, 12.009], [2.548, 1.419, 12.417], [1.046, 8.33, 8.281], [9.112, 1.896, 16.052], [8.106, 9.959, 23.134], [4.608, 0.894, 24.661], [4.65, 4.43, 20.998], [2.846, 8.372, 20.595], [9.938, 1.854, 18.856], [8.536, 3.422, 17.289], [8.032, 9.546, 20.88], [4.548, 7.198, 20.681], [1.078, 0.595, 19.36], [9.854, 5.827, 22.852], [1.102, 4.708, 23.138], [2.856, 0.571, 22.849], [2.854, 5.818, 22.843], [8.079, 5.611, 17.743], [9.856, 0.576, 22.841], [1.14, 9.71, 20.977], [9.888, 3.042, 20.595], [6.356, 7.294, 24.234], [1.104, 0.893, 24.662], [8.104, 5.763, 12.38], [4.459, 0.898, 18.604], [1.102, 3.335, 24.612], [0.942, 5.008, 17.304], [4.578, 3.864, 15.12], [4.601, 3.336, 24.616], [4.704, 5.848, 19.207], [2.854, 3.292, 22.656], [2.69, 1.863, 18.968], [6.444, 3.129, 20.565], [8.103, 6.146, 24.668], [7.409, 2.481, 18.571], [1.098, 1.954, 20.878], [1.042, 4.461, 20.848], [2.696, 7.266, 18.686], [9.855, 8.549, 22.655], [6.355, 8.548, 22.651], [6.15, 8.663, 20.434], [9.856, 7.297, 24.24], [4.605, 6.145, 24.657], [9.523, 4.474, 19.113], [9.856, 3.3, 22.654], [8.183, 4.488, 21.034], [2.856, 7.291, 24.231], [2.855, 8.544, 22.647], [9.857, 2.043, 24.236], [6.357, 0.575, 22.844], [6.356, 2.041, 24.239], [2.897, 3.202, 20.492], [8.124, 1.846, 20.863], [8.107, 0.893, 24.662], [1.105, 9.958, 23.133], [2.856, 2.041, 24.24], [9.922, 8.268, 20.485], [2.887, 9.807, 19.086], [8.105, 8.588, 24.608], [1.11, 5.804, 19.154], [4.604, 8.586, 24.605], [8.107, 3.335, 24.61], [4.605, 4.703, 23.137], [6.356, 5.822, 22.846], [8.106, 4.71, 23.14], [1.321, 10.608, 17.288], [6.252, 10.353, 19.123], [4.815, 2.008, 20.295], [1.108, 8.587, 24.606], [4.607, 9.957, 23.133], [6.067, 7.575, 18.667], [8.208, 0.543, 19.236], [1.107, 6.146, 24.663], [3.269, 7.527, 16.012], [6.35, 3.296, 22.659], [5.05, 9.034, 14.512], [4.182, 10.034, 16.903], [4.538, 9.704, 21.039], [10.224, 4.074, 13.257], [8.706, 2.913, 12.691], [1.166, 7.155, 20.808], [8.256, 10.175, 17.118], [1.185, 1.018, 15.486], [4.894, 2.476, 17.462], [0.706, 8.016, 16.416], [2.432, 8.827, 17.328], [7.42, 7.836, 15.591], [8.172, 6.958, 20.162], [8.043, 7.76, 17.494], [7.548, 10.661, 14.542], [10.225, 4.172, 15.197], [0.868, 7.998, 14.49], [4.158, 6.183, 14.854], [5.607, 2.504, 13.662], [6.893, 3.622, 16.145], [6.953, 8.815, 13.84], [1.764, 2.788, 16.115], [4.909, 5.261, 17.135], [1.419, 1.713, 13.572], [2.971, 4.746, 19.183]]}, "run_times": ["melt and quench of 2 cells with the learned potential PET-MAD, 64 runs (168 atoms): 2,200 to 5,643 s each on 4 vCPUs (AMD EPYC, Intel Xeon).", "r²SCAN relaxation, 127 runs (168 atoms): 482 to 7,716 s each on 16 vCPUs (AMD EPYC, Intel Xeon).", "HSE06 single point, 4 runs (168 atoms): 494 to 1,278 s each on 16 vCPUs (AMD EPYC, Intel Xeon)."]}